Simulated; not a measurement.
{"formula": "GeO2", "crystal": "rutile GeO2", "space_group": "P4_2/mnm", "property": "how much a point defect lowers the lattice thermal conductivity", "of": {"defect": "W on Ge's site", "site": "2a (0, 0, 0)", "charge": 2, "unpaired_electrons": 0, "guest's_distance_from_that_site_in_r²SCAN_Å": 0.0, "masses_amu": {"W": 183.8, "Ge": 72.6}, "1e20_per_cm3_as_percent_of_the_atoms": 0.094}, "series": ["Defects on Ge's site in rutile GeO2, at a charge of +2, as scatterers of heat", "W on Ge's site in rutile GeO2, at each charge, as a scatterer of heat", "W on Ge's site in different crystals, at a charge of +2, as a scatterer of heat"], "method": {"programs": "VASP 6.6.1 for the forces, phono3py 4.13 for three-phonon scattering and the Boltzmann equation, FourPhonon 1.3 for four-phonon scattering, and our own scripts for the sum over the three lowest branches, isotope scattering (by Tamura's formula), relaxations, force constants and T-matrix", "steps": ["The defect's spin and starting structure were taken from a separate search of ours in VASP, among several structures. By that search's energies in r²SCAN, set against HSE06's band edges, this is its stable charge for Fermi levels from 0 to 1.62 eV above the valence-band top, in a gap of 3.76 eV.", "It was relaxed in r²SCAN in supercells of 72 and 192 sites, and from r²SCAN's structure in HSE06 and in PBEsol in 72, each at that method's own lattice constants, in a uniform background charge. Its distances and stretching constants are given for the large supercell in r²SCAN, and for the small one in the other two.", "In each of those, force constants were calculated for the guest and its first neighbours, and for any far-moved or spin-bearing atoms and their neighbours, by moves of ±0.02 Å, with symmetry used for equivalent atoms. In r²SCAN's small supercell that was done for the nearest 9 atoms, out to about the second neighbours, and every method takes the outer ones' part from there. HSE06 and PBEsol take the change from the small supercell to the large one from r²SCAN. Further out, to about 8 Å, the change in the force constants comes from the defect's strain and the pure crystal's third-order constants.", "Each phonon's rate of scattering is the T-matrix's, which holds to all orders for one defect in an endless crystal (after Mingo and others, 2010). It's averaged over the defect's orientations, multiplied by the concentration, and added to the phonon's other rates. A rate that is given for a frequency is a weighted mean over the phonons within about 12% of it, each scaled to it as the fourth power (or within about 20% and as the square, for the pure crystal's). So near a sharp resonance it can be far from the rate at that very frequency. Mass and bonds interfere, so their separate parts don't add up to the whole. A resonance here is a frequency at which one scattering channel's phase shift rises through an odd multiple of π/2, where that channel scatters as strongly as it can. It may be sharp or very broad, and is counted only if the shift goes on by at least 0.1π before it falls back. The shifts are found with the crystal's spectrum smoothed over about 0.2% of its highest frequency, so a resonance that needs a sharper feature of that spectrum, such as a flat band's edge, isn't counted. In 200 tests on coarser grids of frequencies and wavevectors, 96% gave the same result within 3%. In the others the lowest resonance moved by up to 60%, or was found on only one grid.", "The pure crystal was relaxed in each method, at 0 K and with no thermal expansion. HSE06's was relaxed in r²SCAN with the hybrid's change in the forces and stress added, as found in a supercell of 72 atoms.", "Its harmonic force constants come from moving each atom by ±0.02 Å, in r²SCAN in a supercell of 192 atoms. HSE06's and PBEsol's are those, plus the method's own difference from r²SCAN in 72 atoms. Each supercell has one k-point, away from Γ, and a cutoff of 420 eV. The host's Ge has its d shell in the PAW core. The dipoles' long-range part has VASP's Born charges in PBEsol, and the electronic permittivity in r²SCAN from our DFT code. It's multiplied by 1.07 in HSE06 and 0.89 in PBEsol, as fitted to their distant force constants.", "Its third- and fourth-order constants were fitted to the forces in small, randomly shaken supercells, in r²SCAN and in PBEsol. HSE06 has no fit of its own. It takes r²SCAN's, with the third order multiplied by 0.98, the ratio of the two methods' cubic forces in one shaken supercell.", "The conductivity is the lattice's alone, with three-phonon, four-phonon and natural isotope scattering, and is a mean over directions unless one is named. Relaxation times were summed over a mesh of 5,625 wavevectors, except in the three lowest branches, which our own script summed over 6,000 distinct ones that crowd towards Γ. There the three- and four-phonon rates are interpolated, with the three-phonon ones near Γ calculated on meshes two and four times as fine. For longer waves than were calculated, both are taken to fall as the square of the frequency. What the full solution of the Boltzmann equation adds to the relaxation times' result was taken from a mesh of 1,053 wavevectors, and the tunnelling between branches was added."], "known_error": "This method missed our pass mark against measurements at 300 K. For 11 impurities that give few free carriers, r²SCAN's added thermal resistivity is typically off by a factor of 1.6, either way, where the mark was 1.5. The worst three are off by 2.5 to 3, and the conductivity itself typically by 22%. Of 21 pairs of their samples that differ clearly, 15 are in the right order. A twelfth impurity gave no result. No oxide is in that check. It's much worse for dopants that give free carriers. For five in Si, 3C-SiC and GaN, the measured added resistivity is typically four times r²SCAN's, and can be far more, probably because the carriers' own scattering is left out. So these values aren't those of a crystal with that many free carriers. The change in the force constants is cut off beyond the nearest atoms, in every method alike. Against r²SCAN's own forces for a frozen sound wave, on ten dopants, that put the bonds' part of the scattering off by about 10% in the middle of the acoustic band, and by a typical factor of 1.5 (2.7 at worst) at the lowest frequencies tested, either way. Against published calculations of 12 defects, r²SCAN's added resistivity is within 40% for nine. For three shallow dopants it's about two to four times smaller than theirs, which we haven't explained."}, "results": {"r²SCAN": {"mean_conductivity_at_300_K_without_free_carriers_W_per_m_K": {"pure": 53.2, "1e17 per cm³": 53.2, "1e18 per cm³": 52.8, "1e19 per cm³": 49.7, "1e20 per cm³": 35.6, "1e21 per cm³": 15.0}, "defects_per_cm3_that_lower_it_by": {"a tenth": 1.7e+19, "half": 2.5e+20}, "with_1e20_defects_per_cm3": {"fall_at_300_K_percent": 33, "added_thermal_resistivity_at_300_K_m_K_per_kW": 9.3, "conductivity_at_300_K_with_part_of_the_scattering_W_per_m_K": {"the change of mass alone": 40.9, "the change of the bonds alone": 42.0}, "other_conductivities_W_per_m_K": {"across c, at 300 K": {"pure": 44.8, "with_defects": 30.0}, "along c, at 300 K": {"pure": 69.9, "with_defects": 47.0}, "at 200 K": {"pure": 94.8, "with_defects": 51.6}, "at 400 K": {"pure": 36.8, "with_defects": 27.3}, "at 600 K": {"pure": 22.9, "with_defects": 18.8}, "with boundaries that limit free paths to 20 nm, at 300 K": {"pure": 15.3, "with_defects": 12.6}, "with boundaries that limit free paths to 100 nm, at 300 K": {"pure": 28.5, "with_defects": 20.2}, "with boundaries that limit free paths to 1000 nm, at 300 K": {"pure": 43.2, "with_defects": 28.2}}, "below_which_half_of_the_heat_is_carried_by_relaxation_times_at_300_K": {"frequency_THz": {"pure": 4.1}, "free_path_nm": {"pure": 68}}, "mean_scattering_rates_of_phonons_at_300_K_per_ns": {"1.5 THz": {"by_the_defects": 130, "by_their_mass_alone": 0.46, "by_their_bonds_alone": 0.84, "in_the_pure_crystal": 12}, "2 THz": {"by_the_defects": 6.8, "by_their_mass_alone": 1.8, "by_their_bonds_alone": 120, "in_the_pure_crystal": 22}, "3 THz": {"by_the_defects": 32, "by_their_mass_alone": 22, "by_their_bonds_alone": 10, "in_the_pure_crystal": 47}, "4 THz": {"by_the_defects": 150, "by_their_mass_alone": 130, "by_their_bonds_alone": 44, "in_the_pure_crystal": 77}, "6 THz": {"by_the_defects": 93, "by_their_mass_alone": 46, "by_their_bonds_alone": 77, "in_the_pure_crystal": 200}, "8 THz": {"by_the_defects": 86, "by_their_mass_alone": 31, "by_their_bonds_alone": 69, "in_the_pure_crystal": 260}}}, "the_guest's_neighbours": [{"to": "4 O", "distance_Å": 1.9, "stretching_constant_eV_per_Å2": 13.3}, {"to": "2 O", "distance_Å": 1.92, "stretching_constant_eV_per_Å2": 10.2}], "Ge's_neighbours_in_the_pure_crystal": [{"to": "4 O", "distance_Å": 1.89, "stretching_constant_eV_per_Å2": 8.7}, {"to": "2 O", "distance_Å": 1.91, "stretching_constant_eV_per_Å2": 6.1}], "principal_stiffnesses_against_moving_that_atom_alone_eV_per_Å2": {"W": [28.2, 38.2, 51.4], "Ge in the pure crystal": [23.8, 25.5, 39.6]}}, "HSE06": {"mean_conductivity_at_300_K_without_free_carriers_W_per_m_K": {"pure": 51.7, "1e17 per cm³": 51.6, "1e18 per cm³": 51.2, "1e19 per cm³": 48.2, "1e20 per cm³": 34.8, "1e21 per cm³": 14.8}, "defects_per_cm3_that_lower_it_by": {"a tenth": 1.7e+19, "half": 2.6e+20}, "with_1e20_defects_per_cm3": {"fall_at_300_K_percent": 33, "added_thermal_resistivity_at_300_K_m_K_per_kW": 9.4, "conductivity_at_300_K_with_part_of_the_scattering_W_per_m_K": {"the change of mass alone": 40.0, "the change of the bonds alone": 40.7}, "other_conductivities_W_per_m_K": {"across c, at 300 K": {"pure": 43.1, "with_defects": 29.0}, "along c, at 300 K": {"pure": 68.7, "with_defects": 46.3}, "at 200 K": {"pure": 91.6, "with_defects": 50.1}, "at 400 K": {"pure": 35.8, "with_defects": 26.7}, "at 600 K": {"pure": 22.4, "with_defects": 18.4}, "with boundaries that limit free paths to 20 nm, at 300 K": {"pure": 15.3, "with_defects": 12.6}, "with boundaries that limit free paths to 100 nm, at 300 K": {"pure": 27.9, "with_defects": 20.0}, "with boundaries that limit free paths to 1000 nm, at 300 K": {"pure": 42.1, "with_defects": 27.7}}, "below_which_half_of_the_heat_is_carried_by_relaxation_times_at_300_K": {"frequency_THz": {"pure": 4.1}, "free_path_nm": {"pure": 66}}, "mean_scattering_rates_of_phonons_at_300_K_per_ns": {"1.5 THz": {"by_the_defects": 22, "by_their_mass_alone": 0.46, "by_their_bonds_alone": 0.69, "in_the_pure_crystal": 13}, "2 THz": {"by_the_defects": 12, "by_their_mass_alone": 1.8, "by_their_bonds_alone": 62, "in_the_pure_crystal": 22}, "3 THz": {"by_the_defects": 37, "by_their_mass_alone": 24, "by_their_bonds_alone": 12, "in_the_pure_crystal": 49}, "4 THz": {"by_the_defects": 140, "by_their_mass_alone": 130, "by_their_bonds_alone": 54, "in_the_pure_crystal": 82}, "6 THz": {"by_the_defects": 91, "by_their_mass_alone": 46, "by_their_bonds_alone": 75, "in_the_pure_crystal": 220}, "8 THz": {"by_the_defects": 86, "by_their_mass_alone": 31, "by_their_bonds_alone": 74, "in_the_pure_crystal": 270}}}, "the_guest's_neighbours": [{"to": "4 O", "distance_Å": 1.89, "stretching_constant_eV_per_Å2": 13.7}, {"to": "2 O", "distance_Å": 1.92, "stretching_constant_eV_per_Å2": 9.5}], "Ge's_neighbours_in_the_pure_crystal": [{"to": "4 O", "distance_Å": 1.88, "stretching_constant_eV_per_Å2": 8.5}, {"to": "2 O", "distance_Å": 1.91, "stretching_constant_eV_per_Å2": 5.4}], "principal_stiffnesses_against_moving_that_atom_alone_eV_per_Å2": {"W": [29.9, 38.8, 53.1], "Ge in the pure crystal": [23.2, 25.6, 39.7]}}, "PBEsol": {"mean_conductivity_at_300_K_without_free_carriers_W_per_m_K": {"pure": 44.9, "1e17 per cm³": 44.8, "1e18 per cm³": 44.6, "1e19 per cm³": 42.4, "1e20 per cm³": 31.1, "1e21 per cm³": 13.3}, "defects_per_cm3_that_lower_it_by": {"a tenth": 2e+19, "half": 2.9e+20}, "with_1e20_defects_per_cm3": {"fall_at_300_K_percent": 31, "added_thermal_resistivity_at_300_K_m_K_per_kW": 9.8, "conductivity_at_300_K_with_part_of_the_scattering_W_per_m_K": {"the change of mass alone": 35.0, "the change of the bonds alone": 36.1}, "other_conductivities_W_per_m_K": {"across c, at 300 K": {"pure": 37.7, "with_defects": 26.2}, "along c, at 300 K": {"pure": 59.1, "with_defects": 41.0}, "at 200 K": {"pure": 78.8, "with_defects": 45.2}, "at 400 K": {"pure": 31.2, "with_defects": 23.8}, "at 600 K": {"pure": 19.5, "with_defects": 16.3}, "with boundaries that limit free paths to 20 nm, at 300 K": {"pure": 13.9, "with_defects": 11.4}, "with boundaries that limit free paths to 100 nm, at 300 K": {"pure": 25.1, "with_defects": 18.2}, "with boundaries that limit free paths to 1000 nm, at 300 K": {"pure": 37.1, "with_defects": 25.1}}, "below_which_half_of_the_heat_is_carried_by_relaxation_times_at_300_K": {"frequency_THz": {"pure": 4.0}, "free_path_nm": {"pure": 59}}, "mean_scattering_rates_of_phonons_at_300_K_per_ns": {"1.5 THz": {"by_the_defects": 2.2, "by_their_mass_alone": 0.58, "by_their_bonds_alone": 59, "in_the_pure_crystal": 17}, "2 THz": {"by_the_defects": 4.7, "by_their_mass_alone": 2.4, "by_their_bonds_alone": 3.3, "in_the_pure_crystal": 29}, "3 THz": {"by_the_defects": 45, "by_their_mass_alone": 37, "by_their_bonds_alone": 11, "in_the_pure_crystal": 55}, "4 THz": {"by_the_defects": 130, "by_their_mass_alone": 120, "by_their_bonds_alone": 59, "in_the_pure_crystal": 94}, "6 THz": {"by_the_defects": 80, "by_their_mass_alone": 43, "by_their_bonds_alone": 61, "in_the_pure_crystal": 220}, "8 THz": {"by_the_defects": 88, "by_their_mass_alone": 28, "by_their_bonds_alone": 72, "in_the_pure_crystal": 240}}}, "the_guest's_neighbours": [{"to": "4 O", "distance_Å": 1.9, "stretching_constant_eV_per_Å2": 13.5}, {"to": "2 O", "distance_Å": 1.93, "stretching_constant_eV_per_Å2": 9.8}], "Ge's_neighbours_in_the_pure_crystal": [{"to": "4 O", "distance_Å": 1.9, "stretching_constant_eV_per_Å2": 8.0}, {"to": "2 O", "distance_Å": 1.93, "stretching_constant_eV_per_Å2": 5.4}], "principal_stiffnesses_against_moving_that_atom_alone_eV_per_Å2": {"W": [27.9, 37.3, 50.0], "Ge in the pure crystal": [21.4, 23.1, 36.2]}}}, "structure": {"host": {"cell_in_Å": {"r²SCAN": {"a": 4.421, "c": 2.888}, "HSE06": {"a": 4.417, "c": 2.879}, "PBEsol": {"a": 4.449, "c": 2.909}}, "sites_in_r²SCAN": [["Ge", "2a", 0.0, 0.0, 0.0], ["O", "4f", 0.3057, 0.3057, 0.0]], "starting_structure": "a measured one from the Crystallography Open Database"}, "the_guest's_place_in_r²SCAN_as_fractions_of_the_cell": [0.0, 0.0, 0.0], "nearby_atoms_in_r²SCAN_in_Å_from_the_guest_with_x_along_a_and_y_in_the_plane_of_a_and_b": [["W", 0.0, 0.0, 0.0], ["O", 0.87, -0.87, 1.45], ["O", -0.87, 0.87, 1.45], ["O", 0.87, -0.87, -1.45], ["O", -0.87, 0.87, -1.45], ["O", 1.36, 1.36, 0.0], ["O", -1.36, -1.36, 0.0], ["Ge", 0.0, 0.0, 2.98], ["Ge", 0.0, 0.0, -2.98]]}, "notes": {"on all the methods": ["These values are for this defect alone, spread at random, with no clusters or precipitates. The higher concentrations may be far more than the crystal can dissolve.", "A charged defect comes with free carriers or with other defects that balance its charge, and their own scattering is left out, as is any heat that carriers conduct. For a shallow dopant, the free carriers can scatter more than the dopant does.", "The charge's pull on the ions is included only within the supercell. In 16 tests in r²SCAN, carrying it on to 11 Å by Coulomb's law typically raised the added resistivity by about 10% (from −4 to +21%), so it's probably a little low here, unless other charges screen that pull. The rates at the lowest frequencies typically rose by half, and at most nearly threefold, while some others fell. In 56 more tests it moved the lowest resonance by over 10% in about a tenth, and at most by a factor of two.", "Spin–orbit coupling is left out.", "In r²SCAN, the added resistivity at 1e20 per cm³ changes by 1.6% without the finest mesh of wavevectors, by relaxation times, and by 7.2% if the second neighbours' own force constants come from the strain alone.", "The pure crystal's own force constants and scattering rates were calculated once beforehand, in 280 core-hours, which the runs below leave out.", "VASP prints its BRMIX warning once in a charged cell's first, rough run, since that starts from neutral atoms' density. That one is harmless."], "on PBEsol": ["One distortion of the atoms around the defect is nearly unstable, with 4.7% of its stiffness in the pure crystal. Small errors in the force constants then matter much, so these values are rough."]}, "run_times": ["r²SCAN relaxation in VASP (72 atoms): 272 s on 16 vCPUs (Intel Xeon).", "r²SCAN force constants in VASP (72 atoms): 893 s on 16 vCPUs (AMD EPYC).", "the change in the force constants, and the supercell's stability, 4 runs: 1 to 2 s each on 4 vCPUs (AMD EPYC, Intel Xeon).", "r²SCAN relaxation in VASP (192 atoms): 1,394 s on 32 vCPUs (Intel Xeon).", "r²SCAN force constants in VASP, 3 runs (192 atoms): 1,484 to 4,523 s each on 32 vCPUs (AMD EPYC, Intel Xeon).", "the T-matrix, and the Boltzmann equation in phono3py, 3 runs: 197 to 323 s each on 16 vCPUs (AMD EPYC, Intel Xeon).", "the scattering's phase shifts, for any resonances, 3 runs: 90 to 113 s each on 16 vCPUs (AMD EPYC).", "HSE06 relaxation in VASP (72 atoms): 639 s on 16 vCPUs (Intel Xeon).", "HSE06 force constants in VASP (72 atoms): 2,614 s on 16 vCPUs (AMD EPYC).", "PBEsol relaxation in VASP (72 atoms): 160 s on 16 vCPUs (Intel Xeon).", "PBEsol force constants in VASP (72 atoms): 384 s on 16 vCPUs (AMD EPYC)."]}